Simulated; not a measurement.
{"formula": "Cu2HfS3", "space_group": "C2/m", "property": "orbital make-up of the electronic states", "method": {"name": "r²SCAN, with Löwdin's projections of the states", "program": "our DFT code", "known_error": "In our tests on 61 crystals, our DFT code and VASP agreed within 0.05 eV on a centre and 1 point on a share nine times in ten, but another choice of orbitals often changes a share by 10 to 60% of itself, and typically moves a centre by 0.1 eV, or by 0.3 for an early metal's d and 0.7 for a metal's p."}, "notes": ["Our DFT code projects the states on free atoms' orbitals, made orthogonal by Löwdin's method, and our own script averages over energy, so counts and shares are approximate.", "A shell's centre is the mean energy of the middle 80% of its filled states, over all its element's atoms, and its marks are the means around their 10% and 90% points. Its count includes its share of the bonds, so a formally empty shell has one too.", "Energies are from the valence-band top, and states are counted down to −12 eV, or −17 for Hf 5d and S 3p. A shell may have gaps between its marks, so its centre is a mean and needn't be a level. Weight in a distant band can pull a mark far out, and the centre too.", "The shares of the highest filled and the lowest empty state are means over any states that are degenerate with them. Those within 0.3 eV can differ, since a flatter band nearby can outweigh that state.", "The rest of the states lies in shells that aren't named, such as most elements' outer s, or in no orbital, as between the atoms. Most metals' empty p shells aren't projected on, so their neighbours' counts and shares take in part of that weight.", "These states are calculated without spin–orbit coupling, which would split Hf 5d.", "The remaining notes are on the crystal's structure and ground state.", "r²SCAN puts Cu's and Ag's filled d levels too high, so such a compound's gap is typically 0.6 to 1.1 eV too narrow, and can close."], "structure": {"cell": {"a": 18.286, "b": 3.725, "c": 6.588, "beta": 95.79}, "sites": [["Cu", "4i", 0.0416, 0, 0.1735], ["Cu", "4i", 0.2973, 0, 0.5313], ["Hf", "4i", 0.3499, 0, 0.9549], ["S", "4i", 0.0866, 0, 0.8467], ["S", "4i", 0.2434, 0, 0.2142], ["S", "4i", 0.4165, 0, 0.6525]], "relaxed_in": "r²SCAN", "starting_structure": "a calculated one from the Alexandria database"}, "values": {"filled_shells": {"Cu 3d": {"electrons_per_atom": 9.7, "centre_eV": -2.3, "lower_mark_eV": -4.1, "upper_mark_eV": -1.0}, "Hf 5d": {"electrons_per_atom": 2.8, "centre_eV": null, "lower_mark_eV": null, "upper_mark_eV": -1.1}, "S 3p": {"electrons_per_atom": 4.7, "centre_eV": -3.76, "lower_mark_eV": -5.8, "upper_mark_eV": -1.0}}, "shares_within_0.3_eV_of_the_valence_band_top_percent": {"Cu 3d": 46, "S 3p": 45, "Hf 5d": 7, "the rest": 3}, "shares_within_0.3_eV_of_the_conduction_band_bottom_percent": {"Hf 5d": 70, "S 3p": 13, "Cu 3d": 4, "the rest": 13}, "shares_of_the_highest_filled_state_percent": {"Cu 3d": 49, "S 3p": 40, "Hf 5d": 9, "the rest": 2}, "shares_of_the_lowest_empty_state_percent": {"Hf 5d": 72, "S 3p": 13, "Cu 3d": 2, "the rest": 13}}, "ground_state": {"method": "r²SCAN", "program": "our DFT code", "energy_above_hull_meV_per_atom": 8, "magnetic_order": "none"}, "notes_on_the_results": {"notes": ["Part of Hf 5d lies far down, among the s bands, which pull its lower mark down to −11.6 eV, and can pull its centre too, which comes out at −4.27 eV, so neither is given as a value.", "The remaining notes are on the crystal's structure and ground state.", "The crystal lies 8 meV per atom above another structure of this formula, one built by analogy with a form of Tl₂ZrS₃, in space group P2_1/m."]}, "run_times": {"this_property": ["Our DFT code, r²SCAN single point with density of states (12 atoms, 320 k-points, 2,025-point k-mesh for the density of states): 66 s on 16 vCPUs (AMD EPYC)."]}}